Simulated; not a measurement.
{"material": "amorphous Nd₂O₃ on InP", "family": "amorphous insulators on silicon, germanium and other cubic channels", "design": {"channel": "InP", "host": "Nd", "guest": null, "share": 0.4, "nitrogen": 0}, "what": "one periodic stack of amorphous Nd₂O₃ and InP(001), with two interfaces", "formula": "In48Nd52O90P40", "method": "A stack is periodic, with two abrupt interfaces on InP(001), and has no native oxide, interlayer, hydrogen or fixed charge. Both of the channel's faces end in In. The insulator has just enough extra anions to take the electrons of the faces' cut bonds. The insulator was melted and quenched between the faces by the learned potential PET-MAD, with every mass set to 25 u, under restraints that keep the channel whole, its back bonds free of anions, the anions apart and the film unpolarised. Then r²SCAN relaxed it for up to about eight steps at one k-point, with the channel's inner planes held, and lined up the two sides by the potentials at their atoms. The insulator's edges are medians over 6 cells of the glass alone, which PET-MAD quenched and r²SCAN relaxed. They are from PBE0 with 1/ε∞ of exact exchange, in one snapshot of PET-MAD's zero-point and 300 K vibrations. The channel's edges are HSE06's at r²SCAN's lattice, with the valence edge raised as spin–orbit coupling raises r²SCAN's. The code is our DFT code, but for the channel's lattice and spin–orbit shift and the glass's ε∞, which are VASP's.", "check_against_measurements": {"summary": "This method failed its check, against internal photoemission from one group on 12 channels and photoemission from seven groups on silicon. Between channels, a change in the insulator's conduction edge over the channel's valence edge was 0.68 eV off (root mean square), where 0.5 was allowed and predicting no change gives 0.70. A change of insulator was 0.69 eV off for electrons, against 0.64, and 0.87 for holes, against 0.92. Without silica, both were about twice as far off as predicting no change. Against internal photoemission, the conduction edges of insulators other than silica lay 0.5 eV too low on silicon, on average, and 0.5 eV too high on germanium. Barriers for holes were 0.7 eV too high on average, and Al₂O₃'s and HfO₂'s on silicon 0.9 to 2.3 eV too high. Nine of the alloy channels weren't compared, SiGe among them. The channel's gap, which the barrier for electrons subtracts, is unchecked, as are the density, the permittivity and the bonds.", "properties": {}}, "known_limit": "Where our DFT code holds a lanthanide's 4f shell in the core, it uses pslibrary's PAW files with an added f projector. That projector was set by agreement with VASP, so a repeat in VASP isn't wholly independent.", "caveats": ["The potential feels no long-range field, and it sets where the ions near the interface end up, and so the interface's dipole. Melting eight pairs again in r²SCAN moved their mean barriers by up to 0.7 eV, and the standard errors leave that out.", "A stack has a gap if r²SCAN gives it over 0.3 eV at its one k-point. The others are averaged in, and the mean is unsound if they are the majority.", "The learned potential treated Nd as La. DFT has Nd with its 4f shell in the core, so the edges leave out any 4f levels.", "By our own rule, a cell is partly crystallised if its cations' strongest Bragg peak is over half a perfect crystal's. Glassy ones have 0.15 to 0.4 of it, and some lie between.", "The hybrid's gaps of these glasses can miss those of real films by about 2 eV either way. Silica's is 9.9 eV against a measured 8.9 (Afanas'ev and Stesmans, 2000)."], "this_stack": {"electron_barrier_ev": 2.262, "hole_barrier_ev": 1.362, "r2scan_gap_at_one_k_point_ev": 1.677}, "mean_of_all_stacks": {"electron_barrier_ev": 2.23, "hole_barrier_ev": 1.393, "percent_with_a_gap": 100.0}, "partly_crystallised": false, "strongest_bragg_peak_of_the_cations": 0.457, "mean_atom_of_the_channel_faces": {"bonds_to_insulator_anions": 2.25, "bonds_to_insulator_cations": 0.0, "bonds_along_the_face": 0.0, "share_with_under_four_bonds": 0.062}, "largest_force_left_ev_angstrom": 0.315, "quench_ps": 13.8, "structure_from_learned_potential": {"lattice_angstrom": [[11.81, 0.0, 0.0], [0.0, 11.81, 0.0], [0.0, 0.0, 35.084]], "sites_fractional": [["In", 0.9882, 0.9928, 0.4316], ["In", 0.2462, 0.2099, 0.4166], ["In", 0.0066, 0.4931, 0.422], ["In", 0.2898, 0.794, 0.4131], ["In", 0.5007, 0.99, 0.4158], ["In", 0.7796, 0.277, 0.4214], ["In", 0.5379, 0.5359, 0.423], ["In", 0.7509, 0.7517, 0.4238], ["P", 0.1358, 0.3695, 0.381], ["P", 0.3841, 0.1175, 0.3741], ["P", 0.1174, 0.8782, 0.3832], ["P", 0.3806, 0.6251, 0.3818], ["P", 0.6288, 0.3807, 0.3822], ["P", 0.8761, 0.1229, 0.3826], ["P", 0.63, 0.8678, 0.3771], ["P", 0.8817, 0.6261, 0.3824], ["In", 0.0007, 0.2492, 0.3381], ["In", 0.2447, 0.997, 0.3356], ["In", 0.0004, 0.7496, 0.3376], ["In", 0.2507, 0.4998, 0.3373], ["In", 0.5061, 0.2564, 0.3362], ["In", 0.752, 0.0028, 0.3373], ["In", 0.5008, 0.7497, 0.3353], ["In", 0.7552, 0.504, 0.3374], ["P", 0.125, 0.125, 0.2945], ["P", 0.375, 0.375, 0.2945], ["P", 0.125, 0.625, 0.2945], ["P", 0.375, 0.875, 0.2945], ["P", 0.625, 0.125, 0.2945], ["P", 0.875, 0.375, 0.2945], ["P", 0.625, 0.625, 0.2945], ["P", 0.875, 0.875, 0.2945], ["In", 0.0, 0.0, 0.2525], ["In", 0.25, 0.25, 0.2525], ["In", 0.0, 0.5, 0.2525], ["In", 0.25, 0.75, 0.2525], ["In", 0.5, 0.0, 0.2525], ["In", 0.75, 0.25, 0.2525], ["In", 0.5, 0.5, 0.2525], ["In", 0.75, 0.75, 0.2525], ["P", 0.125, 0.375, 0.2104], ["P", 0.375, 0.125, 0.2104], ["P", 0.125, 0.875, 0.2104], ["P", 0.375, 0.625, 0.2104], ["P", 0.625, 0.375, 0.2104], ["P", 0.875, 0.125, 0.2104], ["P", 0.625, 0.875, 0.2104], ["P", 0.875, 0.625, 0.2104], ["In", 0.0, 0.25, 0.1683], ["In", 0.25, 0.0, 0.1683], ["In", 0.0, 0.75, 0.1683], ["In", 0.25, 0.5, 0.1683], ["In", 0.5, 0.25, 0.1683], ["In", 0.75, 0.0, 0.1683], ["In", 0.5, 0.75, 0.1683], ["In", 0.75, 0.5, 0.1683], ["P", 0.125, 0.125, 0.1262], ["P", 0.375, 0.375, 0.1262], ["P", 0.125, 0.625, 0.1262], ["P", 0.375, 0.875, 0.1262], ["P", 0.625, 0.125, 0.1262], ["P", 0.875, 0.375, 0.1262], ["P", 0.625, 0.625, 0.1262], ["P", 0.875, 0.875, 0.1262], ["In", 0.0041, 0.0008, 0.0835], ["In", 0.2432, 0.2582, 0.0822], ["In", 0.0046, 0.4979, 0.0832], ["In", 0.249, 0.7493, 0.0845], ["In", 0.5069, 0.9926, 0.0841], ["In", 0.7467, 0.2555, 0.0839], ["In", 0.5045, 0.4933, 0.0825], ["In", 0.7507, 0.7479, 0.0845], ["P", 0.1279, 0.3916, 0.0336], ["P", 0.3811, 0.1258, 0.0433], ["P", 0.1236, 0.8707, 0.0394], ["P", 0.3739, 0.6236, 0.042], ["P", 0.6392, 0.3853, 0.0352], ["P", 0.8818, 0.1383, 0.0427], ["P", 0.6292, 0.8645, 0.0393], ["P", 0.8823, 0.6305, 0.0431], ["In", 0.96, 0.2935, 0.998], ["In", 0.2837, 0.9702, 0.0056], ["In", 0.9822, 0.758, 0.9937], ["In", 0.2394, 0.5704, 0.9864], ["In", 0.544, 0.2155, 0.0047], ["In", 0.7683, 0.9975, 0.0056], ["In", 0.4974, 0.7364, 0.9951], ["In", 0.7863, 0.54, 0.9859], ["O", 0.4325, 0.5491, 0.74], ["O", 0.512, 0.7731, 0.5436], ["Nd", 0.6479, 0.8107, 0.7435], ["O", 0.8294, 0.8243, 0.7176], ["O", 0.7255, 0.2411, 0.4777], ["O", 0.868, 0.147, 0.7856], ["Nd", 0.0462, 0.2978, 0.5931], ["Nd", 0.628, 0.5045, 0.7276], ["Nd", 0.2885, 0.431, 0.8806], ["O", 0.9632, 0.1192, 0.88], ["O", 0.2574, 0.6632, 0.6273], ["O", 0.6749, 0.9782, 0.5419], ["O", 0.2876, 0.446, 0.6695], ["Nd", 0.5169, 0.5858, 0.523], ["Nd", 0.2448, 0.2418, 0.9628], ["O", 0.293, 0.4356, 0.9506], ["O", 0.4328, 0.3305, 0.605], ["Nd", 0.5613, 0.2754, 0.8549], ["O", 0.0385, 0.2067, 0.9529], ["Nd", 0.1464, 0.8542, 0.8236], ["O", 0.6421, 0.0907, 0.9775], ["O", 0.7901, 0.0751, 0.7065], ["Nd", 0.5384, 0.5915, 0.8404], ["O", 0.4487, 0.861, 0.8908], ["O", 0.1718, 0.9545, 0.8816], ["Nd", 0.846, 0.2506, 0.6759], ["O", 0.191, 0.3831, 0.7626], ["O", 0.8757, 0.6647, 0.9514], ["Nd", 0.9262, 0.5906, 0.6206], ["O", 0.608, 0.1251, 0.8135], ["Nd", 0.5366, 0.9231, 0.8364], ["O", 0.1516, 0.6862, 0.7755], ["O", 0.3108, 0.5771, 0.5337], ["O", 0.1267, 0.6883, 0.9607], ["O", 0.6712, 0.9718, 0.8908], ["O", 0.5899, 0.6848, 0.6987], ["Nd", 0.3233, 0.1569, 0.5778], ["O", 0.4622, 0.7938, 0.6282], ["Nd", 0.6157, 0.4288, 0.6082], ["O", 0.5967, 0.4295, 0.8062], ["Nd", 0.0117, 0.6403, 0.9004], ["O", 0.0365, 0.2359, 0.7086], ["Nd", 0.8523, 0.931, 0.6595], ["O", 0.4995, 0.1511, 0.5413], ["Nd", 0.4535, 0.945, 0.6691], ["O", 0.9573, 0.3961, 0.6474], ["Nd", 0.7648, 0.0373, 0.4884], ["O", 0.3406, 0.9653, 0.5546], ["O", 0.9025, 0.8087, 0.8843], ["Nd", 0.0562, 0.2344, 0.7759], ["Nd", 0.7438, 0.7963, 0.9234], ["O", 0.5675, 0.0674, 0.4633], ["O", 0.4611, 0.1026, 0.6301], ["O", 0.2274, 0.333, 0.5445], ["O", 0.0913, 0.4992, 0.5877], ["O", 0.6742, 0.7062, 0.87], ["Nd", 0.056, 0.9381, 0.5781], ["O", 0.7644, 0.6214, 0.7681], ["O", 0.387, 0.6466, 0.9518], ["Nd", 0.2671, 0.1208, 0.8578], ["Nd", 0.4829, 0.95, 0.5137], ["O", 0.7162, 0.2544, 0.6243], ["Nd", 0.3489, 0.7122, 0.7668], ["O", 0.9734, 0.8355, 0.7924], ["O", 0.9785, 0.4828, 0.7568], ["O", 0.9981, 0.345, 0.8253], ["Nd", 0.036, 0.0171, 0.9279], ["O", 0.8856, 0.3931, 0.4478], ["Nd", 0.6293, 0.7599, 0.6003], ["Nd", 0.1494, 0.7816, 0.6684], ["Nd", 0.5296, 0.2633, 0.4906], ["O", 0.5312, 0.9787, 0.7324], ["Nd", 0.0728, 0.6129, 0.5331], ["Nd", 0.8239, 0.4233, 0.8], ["Nd", 0.9126, 0.9783, 0.7527], ["O", 0.1221, 0.117, 0.5605], ["O", 0.4546, 0.1009, 0.8741], ["O", 0.1713, 0.7137, 0.8691], ["Nd", 0.4953, 0.473, 0.9537], ["O", 0.7394, 0.9202, 0.7971], ["O", 0.9607, 0.0421, 0.4908], ["Nd", 0.7967, 0.0868, 0.8448], ["O", 0.8351, 0.8898, 0.4469], ["Nd", 0.9699, 0.3124, 0.8925], ["Nd", 0.1297, 0.0924, 0.6694], ["Nd", 0.8176, 0.7501, 0.8265], ["Nd", 0.5124, 0.025, 0.9303], ["Nd", 0.42, 0.6191, 0.669], ["O", 0.8912, 0.5697, 0.5472], ["O", 0.7328, 0.598, 0.6188], ["O", 0.3922, 0.8829, 0.4483], ["O", 0.0968, 0.4712, 0.8833], ["Nd", 0.1044, 0.4326, 0.6977], ["O", 0.9604, 0.802, 0.6221], ["O", 0.1199, 0.1146, 0.4398], ["O", 0.4877, 0.5756, 0.5919], ["O", 0.6261, 0.4176, 0.5344], ["O", 0.6413, 0.6431, 0.4551], ["O", 0.3164, 0.2522, 0.4692], ["Nd", 0.4025, 0.2806, 0.6685], ["O", 0.2057, 0.2558, 0.8987], ["O", 0.9271, 0.5831, 0.8344], ["Nd", 0.2674, 0.4348, 0.4881], ["O", 0.951, 0.2966, 0.5351], ["O", 0.4649, 0.2361, 0.7398], ["Nd", 0.3604, 0.0646, 0.7584], ["O", 0.455, 0.2506, 0.954], ["O", 0.6306, 0.6269, 0.9679], ["O", 0.3393, 0.5445, 0.8218], ["O", 0.7702, 0.2857, 0.8581], ["O", 0.2102, 0.2407, 0.6304], ["O", 0.6651, 0.934, 0.6328], ["O", 0.5438, 0.4362, 0.6717], ["O", 0.8717, 0.4011, 0.9611], ["O", 0.1836, 0.0958, 0.7948], ["Nd", 0.2926, 0.4712, 0.5955], ["O", 0.3639, 0.2944, 0.8355], ["Nd", 0.0873, 0.1881, 0.5018], ["Nd", 0.6573, 0.1571, 0.7507], ["O", 0.8871, 0.9073, 0.9699], ["O", 0.0971, 0.5292, 0.4712], ["Nd", 0.8185, 0.4167, 0.5121], ["O", 0.461, 0.4618, 0.4713], ["O", 0.0401, 0.935, 0.7003], ["O", 0.2305, 0.0407, 0.9537], ["O", 0.409, 0.8835, 0.9738], ["O", 0.3282, 0.778, 0.703], ["O", 0.496, 0.4532, 0.8902], ["Nd", 0.6302, 0.1023, 0.5952], ["Nd", 0.2894, 0.8022, 0.9178], ["O", 0.5328, 0.7468, 0.7977], ["O", 0.3402, 0.9031, 0.8015], ["O", 0.0287, 0.6202, 0.6839], ["Nd", 0.109, 0.521, 0.8109], ["O", 0.9524, 0.098, 0.6341], ["O", 0.3114, 0.0728, 0.6976], ["Nd", 0.3815, 0.3902, 0.776], ["Nd", 0.3224, 0.7769, 0.5777], ["Nd", 0.9517, 0.6742, 0.743], ["O", 0.1904, 0.9283, 0.6253], ["O", 0.1339, 0.7874, 0.5501], ["O", 0.7454, 0.3349, 0.7343]]}, "structure_after_r2scan": {"lattice_angstrom": [[11.81, 0.0, 0.0], [0.0, 11.81, 0.0], [0.0, 0.0, 35.084]], "sites_fractional": [["In", 0.9831, 0.9997, 0.4332], ["In", 0.2462, 0.2061, 0.4193], ["In", 0.004, 0.4811, 0.427], ["In", 0.2859, 0.7884, 0.4165], ["In", 0.4941, 0.9827, 0.4202], ["In", 0.7721, 0.2761, 0.4242], ["In", 0.5337, 0.5309, 0.4278], ["In", 0.7486, 0.7482, 0.4251], ["P", 0.1341, 0.3661, 0.3825], ["P", 0.3832, 0.1123, 0.3758], ["P", 0.1165, 0.8798, 0.3851], ["P", 0.3798, 0.623, 0.3832], ["P", 0.6256, 0.3819, 0.3831], ["P", 0.873, 0.1258, 0.3833], ["P", 0.6268, 0.8673, 0.3786], ["P", 0.8846, 0.6213, 0.3849], ["In", 0.9997, 0.2488, 0.3392], ["In", 0.2439, 0.9953, 0.3368], ["In", 0.0004, 0.7481, 0.3394], ["In", 0.2489, 0.4983, 0.3388], ["In", 0.5042, 0.2541, 0.3377], ["In", 0.7499, 0.0019, 0.3387], ["In", 0.4993, 0.7485, 0.3367], ["In", 0.7549, 0.5032, 0.3392], ["P", 0.125, 0.125, 0.2945], ["P", 0.375, 0.375, 0.2945], ["P", 0.125, 0.625, 0.2945], ["P", 0.375, 0.875, 0.2945], ["P", 0.625, 0.125, 0.2945], ["P", 0.875, 0.375, 0.2945], ["P", 0.625, 0.625, 0.2945], ["P", 0.875, 0.875, 0.2945], ["In", 0.0, 0.0, 0.2525], ["In", 0.25, 0.25, 0.2525], ["In", 0.0, 0.5, 0.2525], ["In", 0.25, 0.75, 0.2525], ["In", 0.5, 0.0, 0.2525], ["In", 0.75, 0.25, 0.2525], ["In", 0.5, 0.5, 0.2525], ["In", 0.75, 0.75, 0.2525], ["P", 0.125, 0.375, 0.2104], ["P", 0.375, 0.125, 0.2104], ["P", 0.125, 0.875, 0.2104], ["P", 0.375, 0.625, 0.2104], ["P", 0.625, 0.375, 0.2104], ["P", 0.875, 0.125, 0.2104], ["P", 0.625, 0.875, 0.2104], ["P", 0.875, 0.625, 0.2104], ["In", 0.0, 0.25, 0.1683], ["In", 0.25, 0.0, 0.1683], ["In", 0.0, 0.75, 0.1683], ["In", 0.25, 0.5, 0.1683], ["In", 0.5, 0.25, 0.1683], ["In", 0.75, 0.0, 0.1683], ["In", 0.5, 0.75, 0.1683], ["In", 0.75, 0.5, 0.1683], ["P", 0.125, 0.125, 0.1262], ["P", 0.375, 0.375, 0.1262], ["P", 0.125, 0.625, 0.1262], ["P", 0.375, 0.875, 0.1262], ["P", 0.625, 0.125, 0.1262], ["P", 0.875, 0.375, 0.1262], ["P", 0.625, 0.625, 0.1262], ["P", 0.875, 0.875, 0.1262], ["In", 0.0041, 0.0011, 0.0818], ["In", 0.2427, 0.2583, 0.081], ["In", 0.0027, 0.5001, 0.0815], ["In", 0.2471, 0.7503, 0.0824], ["In", 0.5059, 0.9934, 0.0831], ["In", 0.7474, 0.2555, 0.083], ["In", 0.503, 0.4943, 0.0809], ["In", 0.749, 0.7493, 0.0828], ["P", 0.1265, 0.3922, 0.0319], ["P", 0.3821, 0.1271, 0.0431], ["P", 0.1219, 0.8714, 0.0365], ["P", 0.369, 0.6227, 0.039], ["P", 0.644, 0.3896, 0.0361], ["P", 0.8802, 0.1378, 0.0403], ["P", 0.6254, 0.8651, 0.0368], ["P", 0.8797, 0.6329, 0.0406], ["In", 0.9542, 0.2995, 0.9955], ["In", 0.2837, 0.9772, 0.003], ["In", 0.9747, 0.76, 0.989], ["In", 0.2356, 0.5783, 0.9806], ["In", 0.5409, 0.2256, 0.0043], ["In", 0.7618, 0.0013, 0.0018], ["In", 0.4896, 0.7384, 0.9916], ["In", 0.7782, 0.5424, 0.9834], ["O", 0.4261, 0.5379, 0.7412], ["O", 0.5117, 0.7496, 0.5505], ["Nd", 0.6233, 0.788, 0.7364], ["O", 0.8067, 0.8002, 0.7132], ["O", 0.7148, 0.2296, 0.4787], ["O", 0.8714, 0.1096, 0.7886], ["Nd", 0.026, 0.2603, 0.5998], ["Nd", 0.6109, 0.4813, 0.7262], ["Nd", 0.2782, 0.4137, 0.8736], ["O", 0.9342, 0.1182, 0.8827], ["O", 0.2396, 0.6307, 0.6289], ["O", 0.6621, 0.9797, 0.5422], ["O", 0.2667, 0.419, 0.6761], ["Nd", 0.5124, 0.562, 0.5323], ["Nd", 0.2388, 0.2543, 0.9586], ["O", 0.2773, 0.4492, 0.9413], ["O", 0.4131, 0.304, 0.608], ["Nd", 0.5482, 0.2698, 0.8486], ["O", 0.0332, 0.2215, 0.9497], ["Nd", 0.126, 0.8606, 0.8237], ["O", 0.633, 0.0979, 0.9754], ["O", 0.766, 0.0535, 0.7072], ["Nd", 0.5199, 0.5735, 0.8289], ["O", 0.4112, 0.9013, 0.8825], ["O", 0.151, 0.9551, 0.8836], ["Nd", 0.8273, 0.2245, 0.6789], ["O", 0.1685, 0.3606, 0.7637], ["O", 0.873, 0.6614, 0.9484], ["Nd", 0.9165, 0.5515, 0.6217], ["O", 0.5879, 0.0986, 0.8129], ["Nd", 0.5456, 0.8852, 0.8328], ["O", 0.1218, 0.6582, 0.7705], ["O", 0.3102, 0.5497, 0.5404], ["O", 0.1188, 0.6943, 0.9558], ["O", 0.6651, 0.9525, 0.8888], ["O", 0.5831, 0.6564, 0.689], ["Nd", 0.3105, 0.1337, 0.5817], ["O", 0.4369, 0.7718, 0.6349], ["Nd", 0.5964, 0.3947, 0.6134], ["O", 0.5833, 0.416, 0.7991], ["Nd", 0.0099, 0.6331, 0.8964], ["O", 0.0177, 0.2118, 0.7135], ["Nd", 0.8505, 0.9128, 0.658], ["O", 0.4782, 0.1263, 0.5456], ["Nd", 0.3912, 0.9237, 0.6711], ["O", 0.9395, 0.3687, 0.6502], ["Nd", 0.7544, 0.0296, 0.4902], ["O", 0.3234, 0.9336, 0.5604], ["O", 0.8865, 0.7798, 0.8782], ["Nd", 0.0485, 0.2029, 0.7796], ["Nd", 0.7391, 0.7805, 0.9164], ["O", 0.5573, 0.0514, 0.4691], ["O", 0.4383, 0.0768, 0.6338], ["O", 0.2244, 0.3062, 0.5436], ["O", 0.0776, 0.4604, 0.5909], ["O", 0.6396, 0.7161, 0.8613], ["Nd", 0.0881, 0.9071, 0.5821], ["O", 0.7429, 0.6028, 0.7668], ["O", 0.3785, 0.6581, 0.9482], ["Nd", 0.281, 0.1014, 0.8628], ["Nd", 0.4764, 0.9311, 0.5206], ["O", 0.6941, 0.2229, 0.6282], ["Nd", 0.3154, 0.695, 0.7667], ["O", 0.9569, 0.8156, 0.7915], ["O", 0.9553, 0.466, 0.7542], ["O", 0.976, 0.3257, 0.822], ["Nd", 0.0289, 0.0327, 0.9293], ["O", 0.8752, 0.3912, 0.4529], ["Nd", 0.6116, 0.7181, 0.6178], ["Nd", 0.1294, 0.751, 0.668], ["Nd", 0.5225, 0.2423, 0.4968], ["O", 0.5025, 0.9544, 0.7302], ["Nd", 0.071, 0.5788, 0.5376], ["Nd", 0.8069, 0.4062, 0.7953], ["Nd", 0.8816, 0.9497, 0.7515], ["O", 0.1122, 0.0941, 0.5642], ["O", 0.4581, 0.1441, 0.8881], ["O", 0.1622, 0.7196, 0.8684], ["Nd", 0.4795, 0.4818, 0.945], ["O", 0.7151, 0.8898, 0.7913], ["O", 0.9489, 0.041, 0.4905], ["Nd", 0.7808, 0.0816, 0.8444], ["O", 0.8269, 0.8907, 0.447], ["Nd", 0.9473, 0.3099, 0.8875], ["Nd", 0.1079, 0.0718, 0.6752], ["Nd", 0.8042, 0.7248, 0.8213], ["Nd", 0.5186, 0.0146, 0.9269], ["Nd", 0.3954, 0.5908, 0.6725], ["O", 0.8882, 0.5463, 0.5495], ["O", 0.7251, 0.5511, 0.621], ["O", 0.3888, 0.8738, 0.4528], ["O", 0.0871, 0.4616, 0.8768], ["Nd", 0.0791, 0.4063, 0.7007], ["O", 0.9714, 0.792, 0.6235], ["O", 0.1157, 0.1226, 0.4445], ["O", 0.4723, 0.5532, 0.6002], ["O", 0.6196, 0.3938, 0.541], ["O", 0.6406, 0.6408, 0.4557], ["O", 0.3388, 0.2492, 0.4673], ["Nd", 0.3788, 0.2535, 0.6711], ["O", 0.2047, 0.2426, 0.8957], ["O", 0.9035, 0.5582, 0.8334], ["Nd", 0.2728, 0.4171, 0.4923], ["O", 0.9367, 0.2746, 0.5402], ["O", 0.4489, 0.2175, 0.7405], ["Nd", 0.3461, 0.0461, 0.7626], ["O", 0.4386, 0.2964, 0.9633], ["O", 0.6239, 0.6273, 0.9628], ["O", 0.3211, 0.5271, 0.8176], ["O", 0.7533, 0.2754, 0.8539], ["O", 0.1931, 0.216, 0.6337], ["O", 0.6745, 0.9014, 0.6297], ["O", 0.5199, 0.4048, 0.6749], ["O", 0.8605, 0.402, 0.9587], ["O", 0.1795, 0.0751, 0.8027], ["Nd", 0.2745, 0.4414, 0.5997], ["O", 0.3541, 0.2732, 0.8286], ["Nd", 0.0746, 0.177, 0.5082], ["Nd", 0.6288, 0.1318, 0.7485], ["O", 0.8828, 0.9117, 0.965], ["O", 0.1022, 0.5041, 0.4758], ["Nd", 0.8092, 0.3957, 0.5174], ["O", 0.4628, 0.4587, 0.4768], ["O", 0.0191, 0.9125, 0.702], ["O", 0.2224, 0.0533, 0.9537], ["O", 0.4054, 0.8891, 0.9696], ["O", 0.3018, 0.7494, 0.704], ["O", 0.4826, 0.4489, 0.8823], ["Nd", 0.6105, 0.0688, 0.6009], ["Nd", 0.273, 0.8117, 0.9144], ["O", 0.5086, 0.7335, 0.7911], ["O", 0.3047, 0.8743, 0.7961], ["O", 0.0088, 0.5951, 0.683], ["Nd", 0.0836, 0.4985, 0.807], ["O", 0.9396, 0.0927, 0.6386], ["O", 0.2819, 0.0672, 0.7048], ["Nd", 0.3584, 0.3739, 0.771], ["Nd", 0.3274, 0.7377, 0.5807], ["Nd", 0.9345, 0.6564, 0.74], ["O", 0.1986, 0.9149, 0.6362], ["O", 0.1395, 0.7493, 0.5531], ["O", 0.7258, 0.3079, 0.7351]]}, "definitions": "The barrier for holes is the channel's valence edge less the insulator's, and that for electrons is the insulator's conduction edge less the channel's. By our own rule, the glass's valence edge passes over one filled level for every 20 anions, which in oxides usually puts it 0.2 to 0.7 eV under the highest, and with nitrogen can put it further. Its conduction edge passes over up to as many empty levels that are spread over fewer than ten atoms.", "run_times": ["r²SCAN and HSE06 on the channel's crystal in our DFT code (8 atoms): 28 s on 16 vCPUs (AMD EPYC).", "melt, quench and vibrations of the glass with PET-MAD, 6 runs (95 atoms): 1,860 to 2,078 s each on 4 vCPUs (AMD EPYC).", "r²SCAN relaxation of the glass in our DFT code, 6 runs (95 atoms): 143 to 691 s each on 16 vCPUs (AMD EPYC, Intel Xeon).", "levels of the glass in our DFT code, once with HSE06 and twice with dielectric-dependent PBE0, 6 runs (95 atoms): 255 to 420 s each on 16 vCPUs (AMD EPYC, Intel Xeon).", "melt and quench of the insulator on the channel with PET-MAD, 10 runs (230 atoms): 624 to 1,561 s each on 16 vCPUs (AMD EPYC, Intel Xeon).", "r²SCAN relaxation of the stack in our DFT code, 10 runs (230 atoms): 299 to 681 s each on 16 vCPUs (AMD EPYC, Intel Xeon)."]}